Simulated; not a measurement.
{"guest": "Mo", "face": "NiSi₂(111)", "about": "Mo in place of Si, from the face inwards. That bears on whether it gathers at the face of a growing film of NiSi2, or is buried in it. The face was cut from the crystal with a = 5.44 Å, with Si outermost.", "method": "Plane-wave PAW DFT in VASP 6.6.1, with its usual datasets at 450 eV. rev-vdW-DF2 made the structures, from the proposals of the learned potential PET-MAD. RPBE, BEEF-vdW and r²SCAN+rVV10 are single points on those, with all lengths scaled to each one's own lattice. The face is an ideal one, in a small cell with no other defect, and energies are electronic unless they say otherwise. The slab is Ni16Si32, 10.9 Å thick with its lowest 16 atoms held, in a cell of 0.51 nm² by 24.5 Å. Its k-mesh is 3×3 for structures and 5×5 for energies, which are extrapolated from a Gaussian smearing of 0.2 eV, and have a dipole correction. The slab's runs have no spin, and each state was tested for a magnet from one start in rev-vdW-DF2. Against rev-vdW-DF2's, lengths are +0.8% in RPBE, +0.3% in BEEF-vdW, -1.0% in r²SCAN+rVV10. The guest is counted from solid Mo, and the atom that it replaces from solid Si, which needn't be in equilibrium with this compound.", "search": "One Si atom was replaced in each of 4 of its planes. At each site, PET-MAD relaxed 32 starts up to 1.5 Å off the site, and DFT the lowest one or two that stayed within 2.4 Å of it and left the other atoms on theirs. Any structure in which whole planes of the film had slid was set aside, even if lower, since these values are for the unfaulted film. The guest may be lower between the atoms, on top of the face, or where a neighbour has filled the site, none of which is sought here, and nor is any barrier.", "known_errors": ["Our check against measurements, mostly quoted ones, had only lone atoms in pure metals, with no halogen and only two on a lattice site. It added the interstitials' zero-point energies. For the deepest H's energy against the enthalpy of solution in the bulk, in 14 cases (H), rev-vdW-DF2 was off by a mean 0.11 eV (24% of their mean size), and by 21% in the changes between them, which met our mark. The first figure is 42% in RPBE, 52% in BEEF-vdW and 23% in r²SCAN+rVV10. For the face's state against the deepest, beside the enthalpy of segregation, in 15 cases (C, S, Si and H), rev-vdW-DF2 was off by a mean 0.29 eV (23% of their mean size), and by 56% in the changes between them, which missed our mark. The first figure is 25% in RPBE, 25% in BEEF-vdW and 30% in r²SCAN+rVV10. Those on a lattice site were off by 0.70 eV (50%) and 0.75 eV (79%), against measurements that we had marked beforehand as weak.", "In random samples, the differences between a case's states and tops moved by a mean 0.01 eV (1% of their mean size) and at most 0.10 eV, in 174 cases, with two more k-points each way in rev-vdW-DF2. Lone atoms' formation energies then moved by a mean 0.01 eV (1% of their mean size) and at most 0.14 eV, in 171 cases. The Bader charges' grid wasn't tested.", "Our DFT code, a second code with its own datasets, differed on the energies between states and tops by a mean 0.02 eV (1% of their mean size) and at most 0.14 eV, in 122 cases, and in r²SCAN+rVV10 by a mean 0.02 eV (1% of their mean size) and at most 0.15 eV, in 122 cases. It didn't repeat the formation energies.", "On lattice sites, a larger slab moved those differences in rev-vdW-DF2 by a mean 0.11 eV (13% of their mean size) and at most 0.53 eV, in 18 cases, and the formation energies by a mean 0.09 eV (5% of their mean size) and at most 0.59 eV, in 20 cases.", "Between the atoms, a larger slab moved those differences in rev-vdW-DF2 by a mean 0.08 eV (4% of their mean size) and at most 0.37 eV, in 9 cases, and the formation energies by a mean 0.05 eV (4% of their mean size) and at most 0.20 eV, in 9 cases.", "With three times the starts, on the same potential, 1 of 119 states and 1 of 15 tops were new or over 0.05 eV lower."], "sites": [{"site_under_the_outermost_atoms_Å": 0.0, "the_guest_lies": "beside or over the vacancy, rather than in it", "formation_energy_eV": {"rev-vdW-DF2": 0.53, "RPBE": 0.26, "BEEF-vdW": 0.23, "r²SCAN+rVV10": 0.73, "range": "0.50 eV, 114% of their mean size", "signs": "agree"}, "energy_over_that_at_4.6_Å_eV": {"rev-vdW-DF2": -0.3, "RPBE": -0.41, "BEEF-vdW": -0.36, "r²SCAN+rVV10": -0.37, "range": "0.11 eV, 31% of their mean size", "signs": "agree"}, "in_rev-vdW-DF2": {"move_off_the_site_Å": 2.25, "height_over_the_clean_face's_outermost_atoms_Å": -2.25, "nearest_neighbours_Å": {"Si": [2.46, 2.46, 2.46, 2.46, 2.51, 2.51, 2.51], "Ni": [2.76, 2.76, 2.76, 2.76, 2.76, 2.76]}, "bader_charge_e": 0.17, "largest_move_of_a_film_atom_Å": 0.26, "it_and_its_neighbours_Å": "Mo 0.00 0.00 -2.25; Si 0.00 0.00 -4.71; Si 0.00 -2.33 -3.04; Si -2.02 1.16 -3.04; Si 2.02 1.16 -3.04; Si -1.97 -1.14 -1.18; Si 0.00 2.27 -1.19; Si 1.97 -1.14 -1.19; Ni 0.00 2.27 -3.82; Ni 1.97 -1.13 -3.82; Ni -1.96 -1.13 -3.82; Ni 1.98 1.15 -0.70; Ni -1.98 1.15 -0.70; Ni 0.00 -2.29 -0.70"}}, {"site_under_the_outermost_atoms_Å": 1.4, "the_guest_lies": "in the site", "formation_energy_eV": {"rev-vdW-DF2": 1.3, "RPBE": 1.22, "BEEF-vdW": 1.28, "r²SCAN+rVV10": 1.53, "range": "0.31 eV, 23% of their mean size", "signs": "agree"}, "energy_over_that_at_4.6_Å_eV": {"rev-vdW-DF2": 0.46, "RPBE": 0.55, "BEEF-vdW": 0.69, "r²SCAN+rVV10": 0.43, "range": "0.26 eV, 49% of their mean size", "signs": "agree"}, "in_rev-vdW-DF2": {"move_off_the_site_Å": 0.01, "height_over_the_clean_face's_outermost_atoms_Å": -1.43, "nearest_neighbours_Å": {"Ni": [2.4, 2.4, 2.4, 2.51], "Si": [2.61, 2.61, 2.61, 2.68, 2.68, 2.68]}, "bader_charge_e": 0.54, "largest_move_of_a_film_atom_Å": 0.16, "it_and_its_neighbours_Å": "Mo 0.00 0.00 -1.43; Ni 1.97 -1.14 -0.65; Ni -1.97 -1.14 -0.65; Ni 0.00 2.28 -0.66; Ni 0.00 0.00 -3.94; Si 0.00 -2.22 -0.04; Si 1.92 1.11 -0.04; Si -1.92 1.11 -0.04; Si 1.88 -1.08 -2.99; Si 0.00 2.17 -2.99; Si -1.88 -1.08 -2.99"}}, {"site_under_the_outermost_atoms_Å": 3.0, "the_guest_lies": "beside or over the vacancy, rather than in it", "formation_energy_eV": {"rev-vdW-DF2": 0.97, "RPBE": 0.77, "BEEF-vdW": 0.7, "r²SCAN+rVV10": 1.2, "range": "0.50 eV, 55% of their mean size", "signs": "agree"}, "energy_over_that_at_4.6_Å_eV": {"rev-vdW-DF2": 0.14, "RPBE": 0.1, "BEEF-vdW": 0.11, "r²SCAN+rVV10": 0.1, "range": "0.04 eV, 36% of their mean size", "signs": "agree"}, "in_rev-vdW-DF2": {"move_off_the_site_Å": 2.38, "height_over_the_clean_face's_outermost_atoms_Å": -2.24, "nearest_neighbours_Å": {"Si": [2.42, 2.44, 2.46, 2.46, 2.48, 2.48, 2.58], "Ni": [2.73, 2.74, 2.74, 2.8, 2.8, 2.85]}, "bader_charge_e": 0.1, "largest_move_of_a_film_atom_Å": 0.35, "it_and_its_neighbours_Å": "Mo 0.00 0.00 -2.24; Si 0.00 2.24 -1.30; Si 0.00 -0.15 -4.68; Si -2.03 1.15 -3.03; Si 2.03 1.15 -3.03; Si -1.95 -1.29 -1.41; Si 1.95 -1.29 -1.41; Si 0.00 -0.09 0.34; Ni 0.00 2.22 -3.83; Ni 1.95 1.03 -0.62; Ni -1.95 1.03 -0.62; Ni -2.01 -1.13 -3.84; Ni 2.01 -1.13 -3.84; Ni 0.00 -2.29 -0.54"}}, {"site_under_the_outermost_atoms_Å": 4.6, "the_guest_lies": "beside or over the vacancy, rather than in it", "formation_energy_eV": {"rev-vdW-DF2": 0.83, "RPBE": 0.67, "BEEF-vdW": 0.59, "r²SCAN+rVV10": 1.1, "range": "0.51 eV, 64% of their mean size", "signs": "agree"}, "in_rev-vdW-DF2": {"move_off_the_site_Å": 2.38, "height_over_the_clean_face's_outermost_atoms_Å": -2.24, "nearest_neighbours_Å": {"Si": [2.45, 2.45, 2.45, 2.49, 2.49, 2.49, 2.52], "Ni": [2.73, 2.73, 2.73, 2.82, 2.82, 2.82]}, "bader_charge_e": 0.1, "largest_move_of_a_film_atom_Å": 0.3, "it_and_its_neighbours_Å": "Mo 0.00 0.00 -2.24; Si 0.00 -2.25 -3.22; Si -1.95 1.12 -3.22; Si 1.95 1.12 -3.22; Si -2.02 -1.17 -1.37; Si 2.02 -1.17 -1.37; Si 0.00 2.34 -1.37; Si 0.00 0.00 0.28; Ni 1.95 1.13 -0.70; Ni 0.00 -2.26 -0.70; Ni -1.95 1.13 -0.70; Ni -2.02 -1.17 -3.81; Ni 0.00 2.33 -3.81; Ni 2.02 -1.17 -3.81"}}], "run_times": ["rev-vdW-DF2 single points on a crystal at several volumes in VASP, 3 runs (1 to 3 atoms): 353 to 471 s each on 16 vCPUs (AMD EPYC).", "RPBE single points on a crystal at several volumes in VASP, 3 runs (1 to 3 atoms): 23 to 51 s each on 16 vCPUs (AMD EPYC).", "BEEF-vdW single points on a crystal at several volumes in VASP, 3 runs (1 to 3 atoms): 395 to 430 s each on 16 vCPUs (AMD EPYC).", "r²SCAN+rVV10 single points on a crystal at several volumes in VASP, 3 runs (1 to 3 atoms): 94 to 367 s each on 16 vCPUs (AMD EPYC).", "a search with the learned potential PET-MAD, 5 runs (48 atoms): 31 to 53 s each on 16 vCPUs (AMD EPYC).", "rev-vdW-DF2 relaxation of a slab in VASP, with the learned potential PET-MAD choosing the steps, 6 runs (48 atoms): 324 to 578 s each on 16 vCPUs (AMD EPYC).", "rev-vdW-DF2 single point on a slab in VASP, with Bader's charges by critic2, 5 runs (48 atoms): 312 to 542 s each on 16 vCPUs (AMD EPYC, Intel Xeon).", "RPBE, BEEF-vdW and r²SCAN+rVV10 single points on a slab in VASP, 5 runs (48 atoms): 1,587 to 2,836 s each on 16 vCPUs (AMD EPYC, Intel Xeon).", "rev-vdW-DF2 test for spin in VASP, 5 runs (48 atoms): 600 to 892 s each on 16 vCPUs (AMD EPYC, Intel Xeon)."]}